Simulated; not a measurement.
{"formula": "BaMgPdGa2", "space_group": "Imm2", "property": "electric field gradients and quadrupole couplings", "method": {"name": "r²SCAN", "program": "our DFT code", "known_error": "In our tests on 74 crystals, 83 quadrupole couplings of various elements lay typically 10% from the measured ones, and within 25% four times in five, though small ones can be far off."}, "notes": ["The gradients are for atoms at rest. Vzz is the tensor's principal value of largest size. A coupling is the size of eQVzz/h, for the isotope's tabulated quadrupole moment Q (Stone, IAEA, INDC(NDS)-0833, 2021). A site's number counts its element's sites in the structure's order.", "The gradient at Pd is what is left of large parts that cancel. In our repeats of gradients over 0.3 × 10²¹ V/m² that passed our other checks, our DFT code's and VASP's sizes differed by over a quarter at 3 of 36 sites of Pd and 12 of 55 of Pt."], "caution": "Some of these results are doubtful; see the notes after them.", "structure": {"cell": {"a": 4.469, "b": 4.59, "c": 11.146}, "sites": [["Ba", "2a", 0, 0, 0], ["Mg", "2b", 0, 0.5, 0.2501], ["Pd", "2a", 0, 0, 0.6214], ["Ga", "2a", 0, 0, 0.3868], ["Ga", "2b", 0, 0.5, 0.7481]], "relaxed_in": "r²SCAN", "starting_structure": "a calculated one from the Alexandria database"}, "values": {"sites": {"Ba": {"Vzz_1e21_V_per_m2": -5.82, "asymmetry": 0.92, "isotope": "137Ba", "quadrupole_coupling_size_MHz": 33.2, "highest_NQR_line_MHz": 18.8}, "Mg": {"Vzz_1e21_V_per_m2": 0.95, "asymmetry": 0.21, "isotope": "25Mg", "quadrupole_coupling_size_MHz": 4.57, "highest_NQR_line_MHz": 1.36}, "Pd": {"Vzz_1e21_V_per_m2": 10.9, "asymmetry": 0.08, "isotope": "105Pd", "quadrupole_coupling_size_MHz": 175, "highest_NQR_line_MHz": 52.3}, "Ga1": {"Vzz_1e21_V_per_m2": 0.63, "asymmetry": 0.77, "Vzz_axis": "along c (towards a neighbouring Pd)", "isotope": "69Ga", "quadrupole_coupling_size_MHz": 2.59, "highest_NQR_line_MHz": 1.42}, "Ga2": {"Vzz_1e21_V_per_m2": 0.23, "asymmetry": 0.95, "Vzz_axis": "along c", "isotope": "69Ga", "quadrupole_coupling_size_MHz": 0.942, "highest_NQR_line_MHz": 0.537}}}, "ground_state": {"method": "r²SCAN", "program": "our DFT code", "energy_above_hull_meV_per_atom": 91, "magnetic_order": "none"}, "notes_on_the_results": {"notes": ["At Ga1, a coarser mesh of k-points changes the gradient by 10%.", "At Ga2, a coarser mesh of k-points changes the gradient by 18%.", "By Löwdin's projections, Ga1's p orbital along the axis of Vzz holds 0.81 electrons, and the two across it 0.83 each on average; Ga2's p orbital along the axis of Vzz holds 0.74 electrons, and the two across it 0.82 each on average. These counts move charge from anions to cations, so they compare only between sites with like neighbours, and to about 0.03 electron. In our tests an imbalance of under 0.2 electron followed the gradient poorly.", "At Ba, Mg and Pd, a coarser mesh of k-points may change the gradient by up to a quarter, or by 0.04 × 10²¹ V/m² where it is small.", "Where the asymmetry is near 1, Vzz's sign and axis say little."]}, "run_times": {"this_property": ["Our DFT code, r²SCAN single point with electric field gradients (5 atoms, 3,600 k-points): 53 s on 16 vCPUs (Intel Xeon).", "Our DFT code, r²SCAN single point with electric field gradients (5 atoms, 1,600 k-points): 92 s on 4 vCPUs (Intel Xeon).", "Our DFT code, r²SCAN single point (5 atoms, 864 k-points): 73 s on 4 vCPUs (Intel Xeon).", "Together these used 25 vCPU-minutes."]}}